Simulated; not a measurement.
{"formula": "CaLa3Ir8", "space_group": "R3m", "property": "Bader charges", "method": {"name": "r²SCAN, with Bader's analysis of the density", "program": "our DFT code", "known_error": "In our tests on over 100 crystals, our DFT code's and VASP's mean charges of an element differed by 0.01 e in the median, and by about 0.3 e at most, in perchlorates, where our DFT code's match a calculation with all the electrons."}, "notes": ["A Bader charge is not an oxidation state: in a salt it's usually smaller, and in an alloy it also counts how the atoms share the space.", "Our own script averages the atoms' charges, and gives any maximum of the density on a bond between two like atoms of a non-metal or metalloid to those atoms.", "Electrons between the atoms, as in an electride, count as an atom's unless the density has a maximum there.", "The values leave out spin–orbit coupling."], "structure": {"cell": {"a": 5.418, "c": 26.581}, "sites": [["Ca", "3a", 0, 0, 0], ["La", "3a", 0, 0, 0.1236], ["La", "3a", 0, 0, 0.5009], ["La", "3a", 0, 0, 0.6273], ["Ir", "3a", 0, 0, 0.3131], ["Ir", "3a", 0, 0, 0.8129], ["Ir", "9b", 0.1665, 0.8335, 0.3956], ["Ir", "9b", 0.1663, 0.8337, 0.8969]], "relaxed_in": "r²SCAN", "starting_structure": "a calculated one from the Alexandria database"}, "values": {"mean_charges_e": {"Ca": 1.37, "La": 1.5, "Ir": -0.73}, "mean_basin_volumes_Å3": {"Ca": 12.1, "La": 18.7, "Ir": 19.6}}, "ground_state": {"method": "r²SCAN", "program": "our DFT code", "energy_above_hull_meV_per_atom": 5, "magnetic_order": "none"}, "run_times": {"this_property": ["Our DFT code, r²SCAN single point with Bader charges (12 atoms, 500 k-points): 63 s on 4 vCPUs (AMD EPYC)."]}}